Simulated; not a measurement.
{"formula": "CaPt3O6", "space_group": "Cmmm", "property": "self-trapping of a carrier as a small polaron", "of": {"carrier": "hole"}, "method": {"name": "r²SCAN supercell at one k-point, searched from several distortions in PBEsol, with the carrier's self-interaction avoided by taking its energy from an orbital of the distorted, neutral cell and its forces from a run with a twentieth of it", "program": "VASP 6.6.1, with our DFT code for the permittivities", "known_error": "In 34 cases in oxides and halides, of which only three were free holes, it agreed with measurement on whether a carrier traps itself."}, "notes": ["A starting distortion around a single atom was calculated for Pt and O, and for no other element. Much of the valence-band top lies on Pt.", "Only a few of the crystal's bonds and sites were distorted, so a trap elsewhere isn't ruled out.", "The values leave out spin–orbit coupling."], "caution": "The crystal's structure or ground state is in some doubt; see the notes after the results.", "values": {"trapping_energy_eV": 0.0}, "structure": {"cell": {"a": 7.228, "b": 10.181, "c": 3.228}, "sites": [["Ca", "2a", 0, 0, 0], ["Pt", "2b", 0.5, 0, 0], ["Pt", "4f", 0.25, 0.25, 0.5], ["O", "4j", 0, 0.1625, 0.5], ["O", "8p", 0.2059, 0.3699, 0]], "relaxed_in": "r²SCAN", "starting_structure": "a calculated one, made by putting other elements into a structure from the Materials Project or the Crystallography Open Database and relaxing it with the learned potential PET-OMat"}, "ground_state": {"method": "r²SCAN", "program": "our DFT code", "energy_above_hull_meV_per_atom": 0, "magnetic_order": "none"}, "notes_on_the_results": {"notes": ["The supercell has 80 atoms, and its images lie 9.7 Å apart. In that cell, at one mean-value k-point, away from Γ, VASP relaxed four starting distortions with PBEsol, in which none bound the hole, and then the likeliest of them with r²SCAN. In r²SCAN, at that k-point, the undistorted cell's highest filled orbital is 89% on Pt and 10% on O, counting only what lies within spheres about the atoms.", "No self-trapped hole was found. From the likeliest starting structure it spread too far to count as localised in both functionals, even when the forces that it exerts on the atoms were artificially increased. So the trapping energy is given as 0. A large polaron, wider than the cell, isn't ruled out.", "The remaining notes are on the crystal's structure and ground state.", "In r²SCAN, a gap as narrow as this crystal's is often half the real one, or less."]}, "run_times": {"this_property": ["Our DFT code, r²SCAN single point (10 atoms, 105 k-points): 3 s on 4 vCPUs (Intel Xeon 6975P-C).", "Our DFT code, r²SCAN DFPT permittivity and Born charges with their ground state (10 atoms, 105 k-points): 1.8 min on 16 vCPUs (AMD EPYC).", "Our DFT code, r²SCAN DFPT Γ-point phonons with their ground state (10 atoms, 105 k-points): 8.4 min on 16 vCPUs (AMD EPYC).", "pydefect, finite-size charge corrections, 2 runs: 2 to 3 s each on 4 vCPUs."]}}